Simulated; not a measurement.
{"formula": "Li8Sb2Se", "space_group": "Immm", "property": "electric field gradients and quadrupole couplings", "method": {"name": "r²SCAN", "program": "dft", "known_error": "In our tests on 74 crystals, 83 quadrupole couplings of various elements lay typically 10% from the measured ones, and within 25% four times in five, though small ones can be far off."}, "notes": ["The gradients are for atoms at rest. Vzz is the tensor's principal value of largest size. A coupling is the size of eQVzz/h, for the isotope's tabulated quadrupole moment Q (Stone, IAEA, INDC(NDS)-0833, 2021). A site's number counts its element's sites in the structure's order.", "Spin–orbit coupling is left out, which can move the gradients at and beside Sb. In our tests it moved some heavy elements' by next to nothing, and Bi's in Bi₂Se₃ by over half.", "The remaining notes are on the crystal's structure and ground state.", "With spin–orbit coupling a gap in r²SCAN is usually too narrow, so it needn't be nearer the real one than the gap without."], "caution": "The crystal's structure or ground state is in some doubt; see the notes after the results.", "values": {"sites": {"Li1": {"Vzz_1e21_V_per_m2": -0.098, "asymmetry": 0.13, "isotope": "7Li", "quadrupole_coupling_size_MHz": 0.095, "highest_NQR_line_MHz": 0.048}, "Li2": {"Vzz_1e21_V_per_m2": 0.091, "asymmetry": 0.08, "isotope": "7Li", "quadrupole_coupling_size_MHz": 0.088, "highest_NQR_line_MHz": 0.044}, "Li3": {"Vzz_1e21_V_per_m2": 0.057, "asymmetry": 0.34, "isotope": "7Li", "quadrupole_coupling_size_MHz": 0.055, "highest_NQR_line_MHz": 0.028}, "Sb": {"Vzz_1e21_V_per_m2": -4.91, "asymmetry": 0.21, "Vzz_axis": "along a", "isotope": "121Sb", "quadrupole_coupling_size_MHz": 64.4, "highest_NQR_line_MHz": 19.2}, "Se": {"Vzz_1e21_V_per_m2": 5.58, "asymmetry": 0.6}}}, "structure": {"cell": {"a": 4.636, "b": 6.142, "c": 14.067}, "sites": [["Li", "4g", 0, 0.2561, 0], ["Li", "4i", 0, 0, 0.2011], ["Li", "8l", 0, 0.2477, 0.3569], ["Sb", "4j", 0.5, 0, 0.3265], ["Se", "2b", 0, 0.5, 0.5]], "relaxed_in": "r²SCAN", "starting_structure": "a calculated one from the Alexandria database"}, "ground_state": {"method": "r²SCAN", "program": "dft", "energy_above_hull_meV_per_atom": 37, "magnetic_order": "none"}, "notes_on_the_results": {"notes": ["By Löwdin's projections, Sb's p orbital along the axis of Vzz holds 1.66 electrons, and the two across it 1.63 each on average. These counts move charge from anions to cations, so they compare only between sites with like neighbours, and to about 0.03 electron. In our tests an imbalance of under 0.2 electron followed the gradient poorly.", "The remaining notes are on the crystal's structure and ground state.", "Without spin–orbit coupling, a narrow gap in r²SCAN of a compound of Sb, Te, Hg or Tl can be too wide as well as too narrow."]}, "run_times": {"this_property": ["r²SCAN single point with electric field gradients (11 atoms, 200 k-points): 18 s on 4 vCPUs (Intel Xeon).", "r²SCAN single point (11 atoms, 200 k-points): 22 s on 4 vCPUs (Intel Xeon).", "Together these used 2.7 vCPU-minutes."]}}